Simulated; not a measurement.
{"formula": "Mg4VN4", "space_group": "P-1", "property": "Bader charges", "method": {"name": "r²SCAN, with Bader's analysis of the density", "program": "our DFT code", "known_error": "In our tests on over 100 crystals, our DFT code's and VASP's mean charges of an element differed by 0.01 e in the median, and by about 0.3 e at most, in perchlorates, where our DFT code's match a calculation with all the electrons."}, "notes": ["Sites are numbered by element in the order of the structure's list, and are given only where an element's atoms differ by 0.05 e or more.", "A Bader charge is not an oxidation state: in a salt it's usually smaller, and in an alloy it also counts how the atoms share the space.", "Our own script averages the atoms' charges, and gives any maximum of the density on a bond between two like atoms of a non-metal or metalloid to those atoms.", "The remaining notes are on the crystal's structure and ground state.", "r²SCAN can choose the wrong magnetic order, or give one to a crystal that really has none."], "caution": "The crystal's structure or ground state is in some doubt; see the notes after the results.", "structure": {"cell": {"a": 5.351, "b": 5.346, "c": 8.178, "alpha": 71.42, "beta": 84.12, "gamma": 69.5}, "sites": [["Mg", "2i", 0.2276, 0.3312, 0.2952], ["Mg", "2i", 0.245, 0.5494, 0.9189], ["Mg", "2i", 0.2473, 0.9603, 0.0938], ["Mg", "2i", 0.2564, 0.7426, 0.5023], ["V", "2i", 0.2284, 0.1108, 0.7343], ["N", "2i", 0.0119, 0.3031, 0.88], ["N", "2i", 0.0143, 0.92, 0.6959], ["N", "2i", 0.3314, 0.3123, 0.5361], ["N", "2i", 0.4907, 0.819, 0.8794]], "relaxed_in": "r²SCAN", "starting_structure": "a calculated one from the Materials Project"}, "values": {"mean_charges_e": {"Mg": 1.67, "V": 1.84, "N": -2.13}, "charges_of_unlike_sites_e": {"Mg1": 1.68, "Mg2": 1.66, "Mg3": 1.63, "Mg4": 1.69, "N1": -2.15, "N2": -2.13, "N3": -1.99, "N4": -2.23}, "mean_basin_volumes_Å3": {"Mg": 5.5, "V": 8.2, "N": 18.4}}, "ground_state": {"method": "r²SCAN", "program": "our DFT code", "energy_above_hull_meV_per_atom": 53, "magnetic_order": "antiferromagnetic"}, "notes_on_the_results": {"notes": ["The remaining notes are on the crystal's structure and ground state.", "In r²SCAN, a gap as narrow as this crystal's is often half the real one, or less."]}, "run_times": {"this_property": ["Our DFT code, r²SCAN single point with Bader charges (36 atoms, 96 k-points, spin-polarised): 2.6 min on 16 vCPUs (AMD EPYC)."]}}